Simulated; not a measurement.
{"formula": "Mn3CoRu2As3", "space_group": "Amm2", "property": "magnetocrystalline anisotropy and orbital moments", "method": {"name": "r²SCAN with spin–orbit coupling, in the projected form, by second variation, summed by tetrahedra, without the spins' canting", "program": "dft", "known_error": "On 20 ferromagnetic metals in our tests, given their measured structures and orders, it had the measured easy direction for 16 and the anisotropy constant within a factor of two for 10, but another order can reverse its sign. r²SCAN has no unique form for spins that can tilt. On 60 random magnets with small cells, in the DFT code but with smearing, older PAW data and coarser k-meshes, the spin–orbit part in its multicollinear form, which we trust less, differed from the projected form's by a median of 21%, and had the other sign for 6."}, "notes": ["The anisotropy is for 0 K, and includes the dipolar energy. We haven't tested the orbital moments against measurements.", "An element's sites are numbered as they come in the structure.", "The remaining notes are on the crystal's structure and ground state.", "r²SCAN puts the magnetic metals Cr, Fe and Co too low in energy beside many of their compounds, so one that has been made can seem unstable, most of all where that element is among its competing phases.", "r²SCAN can give a metal moments that are too large, or that the real one lacks, and can choose the wrong order.", "r²SCAN's large moments on Mn made several metals' volumes over 5% too large in our tests."], "caution": "Some of these results are doubtful; see the notes after them.", "structure": {"cell": {"a": 3.652, "b": 11.151, "c": 6.273}, "sites": [["Mn", "2a", 0, 0, 0], ["Mn", "4d", 0, 0.2085, 0.3958], ["Co", "2b", 0.5, 0, 0.3357], ["Ru", "4e", 0.5, 0.1275, 0.7174], ["As", "2a", 0, 0, 0.5735], ["As", "4e", 0.5, 0.1616, 0.102]], "relaxed_in": "r²SCAN", "starting_structure": "a calculated one, made by putting other elements into a structure from the Materials Project or the Crystallography Open Database and relaxing it with the learned potential PET-OMat"}, "values": {"anisotropy_constant_MJ_per_m3": 0.045, "anisotropy_energy_meV_per_magnetic_atom": 0.012, "easy_axis": "b", "hard_axis": "a", "direction_is_clear_of_the_k_point_error": false, "spin_magnetisation_T": 1.05, "orbital_moments_μB": {"spins along b": {"Mn1": 0.025, "Mn2": 0.022, "Co": 0.011, "Ru": -0.006, "As2": 0.005}, "spins along c": {"Mn1": 0.023, "Mn2": 0.023, "Co": 0.009, "Ru": -0.003, "As2": 0.004}}}, "ground_state": {"method": "r²SCAN", "program": "dft", "energy_above_hull_meV_per_atom": 30, "magnetic_order": "ferromagnetic"}, "notes_on_the_results": {"notes": ["Spin–orbit coupling is added to the collinear state by second variation. In r²SCAN the spin moments within atomic spheres are Mn1 3.82, Mn2 3.79, Co −0.08, Ru 0.15, As2 −0.08 μB.", "The easiest direction comes out as b. Spins along c cost 0.0119 meV per magnetic atom more, and along a, the hardest, 0.1464. The barrier between the first two is K = 0.045 MJ/m³, to within about 0.040 from the k-points and how they are summed. K is too near its error, so which direction is easier isn't settled.", "In meV per magnetic atom, the energy along c less that along b is made of +0.0131 from spin–orbit coupling in second variation with smearing, +0.0019 from removing the smearing and −0.0032 from the dipolar fields between the atoms (without a sample's shape). Half the change in each element's spin–orbit energy is Mn +0.0110, Co +0.0003, Ru −0.0177, As +0.0150. That splits what two elements cause together equally between them, and would add up to the first part if second order were exact. Here the shares add up to +0.0085, which is far from it, so they are at best a rough guide to which element causes the anisotropy.", "Orbital moments are means over a site's atoms, projected on orthogonalised (Löwdin) atomic orbitals, in second variation, and positive where parallel to the atom's spin.", "The anisotropy field 2|K|/M would be 0.106 T and the hardness 0.22, but no field, magnetic hardness or energy product is given as a value, since K's sign isn't settled.", "The dipolar part is summed over the spin density of the run without spin–orbit coupling. It leaves out each atom's field on itself, taking an atom to be all the points that lie nearest to it. With touching spheres as the atoms, it would be −0.0034 meV per magnetic atom, in place of −0.0032.", "In its projected form, r²SCAN sees the spin density only along the direction that is being tested, so a tilt of the spins away from that direction has no exchange field. Symmetry lets the spins cant when they lie along some of these directions. The projected form leaves out the energy of that canting, which can exceed the whole anisotropy, and reverse its sign.", "The finest k-mesh has 8,100 points. The directions' energies are summed on it by tetrahedra, which have no smearing but converge more slowly with the k-mesh. The density, the spin and orbital moments and the elements' shares have a Gaussian smearing of 0.1 eV. The PAW data and the cutoff, of 561 eV, are the defaults of the DFT code."]}, "run_times": {"this_property": ["r²SCAN single point (9 atoms, 300 k-points, spin-polarised): 47 s on 4 vCPUs (Intel Xeon).", "NumPy and SciPy, dipolar sum over the spin density: 5 s on 4 vCPUs (Intel Xeon).", "r²SCAN single point with force-theorem magnetic anisotropy, continued from the converged state, 2 runs (9 atoms, 300 k-points, spin-polarised): 6.6 min (2,400-point k-mesh for the non-self-consistent bands) and 16 min (8,100-point k-mesh for the non-self-consistent bands) on 4 vCPUs (Intel Xeon).", "Together these used 94 vCPU-minutes."]}}